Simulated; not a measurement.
{"formula": "Ba6RhN", "space_group": "C2/m", "property": "Bader charges", "method": {"name": "r²SCAN+rVV10, with Bader's analysis of the density", "program": "our DFT code", "known_error": "In our tests on over 100 crystals, our DFT code's and VASP's mean charges of an element differed by 0.01 e in the median, and by about 0.3 e at most, in perchlorates, where our DFT code's match a calculation with all the electrons."}, "notes": ["Sites are numbered by element in the order of the structure's list, and are given only where an element's atoms differ by 0.05 e or more.", "A Bader charge is not an oxidation state: in a salt it's usually smaller, and in an alloy it also counts how the atoms share the space.", "Our own script averages the atoms' charges, and gives any maximum of the density on a bond between two like atoms of a non-metal or metalloid to those atoms.", "Electrons between the atoms, as in an electride, count as an atom's unless the density has a maximum there."], "caution": "The crystal's structure or ground state is in some doubt; see the notes after the results.", "values": {"mean_charges_e": {"Ba": 0.62, "Rh": -1.88, "N": -1.84}, "charges_of_unlike_sites_e": {"Ba1": 0.31, "Ba2": 0.77}, "mean_basin_volumes_Å3": {"Ba": 47.5, "Rh": 43.5, "N": 20.6}}, "structure": {"cell": {"a": 7.427, "b": 13.498, "c": 7.392, "beta": 109.56}, "sites": [["Ba", "4i", 0.2595, 0, 0.7234], ["Ba", "8j", 0.2261, 0.3583, 0.7401], ["Rh", "2a", 0, 0, 0], ["N", "2d", 0, 0.5, 0.5]], "relaxed_in": "r²SCAN+rVV10", "starting_structure": "a calculated one from the Alexandria database"}, "ground_state": {"method": "r²SCAN+rVV10", "program": "our DFT code", "energy_above_hull_meV_per_atom": 73, "magnetic_order": "none", "kind_of_order_is_decided_in_this_method": false}, "notes_on_the_results": {"notes": ["The remaining notes are on the crystal's structure and ground state.", "A rougher run with a net moment of 1 μB held in the primitive cell lay 15.1 meV per atom lower, so a state with moments probably lies lower."]}, "run_times": {"this_property": ["Our DFT code, r²SCAN+rVV10 single point with Bader charges (8 atoms, 288 k-points): 20 s on 16 vCPUs (AMD EPYC)."]}}